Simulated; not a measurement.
{"formula": "La2Zn2O5", "space_group": "Pnma", "property": "Bader charges", "method": {"name": "r²SCAN, with Bader's analysis of the density", "program": "our DFT code", "known_error": "In our tests on over 100 crystals, our DFT code's and VASP's mean charges of an element differed by 0.01 e in the median, and by about 0.3 e at most, in perchlorates, where our DFT code's match a calculation with all the electrons."}, "notes": ["Sites are numbered by element in the order of the structure's list, and are given only where an element's atoms differ by 0.05 e or more.", "A Bader charge is not an oxidation state: in a salt it's usually smaller, and in an alloy it also counts how the atoms share the space.", "Our own script averages the atoms' charges, and gives any maximum of the density on a bond between two like atoms of a non-metal or metalloid to those atoms.", "The remaining notes are on the crystal's structure and ground state.", "The gap of an oxide of Zn, Cd, In or tetravalent Sn in r²SCAN is often half the real one."], "structure": {"cell": {"a": 5.544, "b": 15.869, "c": 5.682}, "sites": [["La", "8d", 0.0288, 0.1133, 0.4882], ["Zn", "4a", 0, 0, 0], ["Zn", "4c", 0.044, 0.25, 0.9486], ["O", "4c", 0.3992, 0.25, 0.8777], ["O", "8d", 0.0353, 0.6415, 0.919], ["O", "8d", 0.2856, 0.0174, 0.7878]], "relaxed_in": "r²SCAN", "starting_structure": "a calculated one from the Materials Project"}, "values": {"mean_charges_e": {"La": 2.13, "Zn": 1.27, "O": -1.36}, "charges_of_unlike_sites_e": {"Zn1": 1.32, "Zn2": 1.23}, "mean_basin_volumes_Å3": {"La": 18.6, "Zn": 9.9, "O": 13.6}}, "ground_state": {"method": "r²SCAN", "program": "our DFT code", "energy_above_hull_meV_per_atom": 52, "magnetic_order": "none"}, "run_times": {"this_property": ["Our DFT code, r²SCAN single point with Bader charges (36 atoms, 80 k-points): 29 s on 16 vCPUs (AMD EPYC)."]}}